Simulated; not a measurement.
{"formula": "FeCrTe4", "space_group": "P2/m", "property": "plasma frequency and Fermi velocity", "method": {"name": "r²SCAN+rVV10", "program": "The DFT code and BoltzTraP2 26.3.1", "known_error": "In our tests on 28 metals, its plasma frequencies missed the measured ones by 13% in the median and were mostly too high, most of all in the magnets Fe and FeSn, at 1.7 and 2.6 times the measured."}, "notes": ["BoltzTraP2 interpolated the bands from 10576 irreducible k-points. The sums over the Fermi surface are at 300 K, without spin–orbit coupling. The plasma frequency is Drude's, unscreened. All electrons are taken to have one mean free path λ, which isn't calculated. Correlations that make electrons heavier are left out.", "These are the figures of the magnetic order that is given, and can change much with that order.", "The remaining notes are on the crystal's structure and ground state.", "r²SCAN+rVV10 can give a metal moments that are too large, or that the real one lacks, and can choose the wrong order."], "values": {"plasma_frequency_eV": 2.81, "rms_fermi_velocity_1e5_m_per_s": 4.38, "resistivity_times_mean_free_path_1e-16_ohm_m2": 29.0, "lowest_plasma_frequency_eV": 1.96, "highest_plasma_frequency_eV": 3.41, "resistivity_times_mean_free_path_along_best_axis_1e-16_ohm_m2": 19.9, "resistivity_times_mean_free_path_along_worst_axis_1e-16_ohm_m2": 57.2}, "structure": {"cell": {"a": 5.866, "b": 3.939, "c": 6.622, "beta": 90.68}, "sites": [["Fe", "1a", 0, 0, 0], ["Cr", "1f", 0, 0.5, 0.5], ["Te", "2m", 0.2562, 0, 0.6706], ["Te", "2n", 0.239, 0.5, 0.158]], "relaxed_in": "r²SCAN+rVV10", "starting_structure": "a calculated one from the Alexandria database"}, "ground_state": {"method": "r²SCAN+rVV10", "program": "dft", "energy_above_hull_meV_per_atom": 32, "magnetic_order": "antiferromagnetic"}, "notes_on_the_results": {"notes": ["The plasma frequency is 3.41 eV along b, 2.88 at 20° from c and 1.96 at 20° from the normal to the bc plane, with a root mean square of 2.81. On their own k-mesh, these sums have 0.40 states per eV and atom at the Fermi level.", "The resistivity times λ is 19.9 × 10⁻¹⁶ Ω m² along b, 27.9 at 17° from c and 57.2 at 17° from the normal to the bc plane, with a harmonic mean of 29.0."]}, "run_times": {"this_property": ["r²SCAN+rVV10 single point with band energies, 34 runs (12 atoms, 270 k-points, spin-polarised): from 37 s (bands at 72 k-points) to 1.7 min (bands at 622 k-points) on 16 vCPUs, summing to 41 min.", "BoltzTraP2, band interpolation and Boltzmann transport, 4 runs (12 atoms, 14 bands): from 4 s (72 irreducible k-points) to 12 s (1,368 irreducible k-points) on 4 vCPUs (AMD EPYC), summing to 26 s.", "BoltzTraP2, band interpolation and Boltzmann transport, 2 runs (12 atoms, 14 bands): 45 s (3,757 irreducible k-points) and 5.0 min (10,576 irreducible k-points) on 32 vCPUs.", "Together these used 14 vCPU-hours."]}}